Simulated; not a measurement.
{"conductor": "CuAl2 (θ phase)", "boundary": "(101)[010] symmetric tilt boundary", "disorientation_deg": 77, "guest": "Ag in place of Al", "series": ["The resistance that guests add to the (101)[010] symmetric tilt boundary of CuAl2 (θ phase)", "The resistance that Ag adds to conductors' grain boundaries"], "method": "Landauer transmission at zero bias between two semi-infinite perfect crystals, from plane-wave PAW DFT in our DFT code, in r²SCAN, PBEsol and LAK (the meta-GGA of Lebeda, Aschebrock and Kümmel), all on one structure. The junction's potential comes from a slab of 81 atoms, with about 15 Å or more of each crystal, k-points that span 38 Å or more, a Gaussian smearing of 0.1 eV and no search for lower electronic states. Each crystal's potential comes from a bulk run of its own. The plane waves fade out smoothly around 450 eV in r²SCAN, 360 eV in PBEsol and 570 eV in LAK. The conductance per area, G, is averaged over the electrons' energies at 300 K, with the atoms at rest, and is summed over 2,177 inequivalent k-points in r²SCAN, which the program refined. With G₁ and G₂ the perfect crystals' ballistic conductances, the specific resistance is 1/G − (1/G₁ + 1/G₂)/2, a formula that takes the arriving electrons' directions to be randomised. 1 fΩ m² is 10⁻¹⁵ Ω m². Those sizes and methods are of the cell with 4.34 guests per nm². The clean boundary has the same cutoffs, in its own repeat.", "structure_found_by": "The clean boundary is flat, ordered and at 0 K. 2,770 trials on interatomic potentials, ranked by the learned potential PET-MAD, proposed its forms, at the crystal's own composition. r²SCAN relaxed the best in a periodic bicrystal, whose boundaries are about 13 Å apart, and this is the lowest that ended soundly, or the simplest that ties with it. It was then set between two perfect crystals at r²SCAN's lattice, which were held at the offset of that bicrystal's grains, and r²SCAN relaxed the 21 Å between them again, in a slab with about 7 Å or more of each. At 1.08 guests per nm², a learned potential proposed the guest's sites, r²SCAN relaxed 6 of them, and the lowest sound one was taken. Each denser cell starts from that site in a smaller repeat, with no new search, so it needn't be the lowest form at its coverage, and whether it would form wasn't calculated. Every cell was relaxed as a bicrystal with guests at one of its two boundaries, whose grains could part and slide, and then between perfect crystals as the clean one was. The guests are an ordered array, and not a random one. The dilute guest had no moment over 0.1 μB, so no cell has spin.", "tests": "On 15 ordered grain boundaries in 11 conductors, 25 Å of each crystal in the slab changed the resistance by at most 0.5%. Relaxing a region about 10 Å thicker around each of those boundaries changed its resistance by at most 2%. As a second code, SIESTA with TBtrans repeated 200 of our smaller ordered boundaries in PBEsol, on the same structures and by the same formula. Of those, 95 had a guest, and 183 were drawn at random. It gave no result on 2 more. Our DFT code's whole resistance differed from SIESTA's by a median 1.3%, and by at most 20%. In seven null tests, in which the guest was the host's own atom in a shaken supercell, the resistance came within 1.5% of the clean boundary's, and our margin for a real change is twice that. Without the refined run, what the guests add in the main method moved by a median 0.2% of the clean boundary's resistance, and by at most 3%, in 51 cells of 19 cases. A null test at copper's coherent twin was then 3.6% off, so without that run the margin is 7% at a boundary that reflects under a tenth.", "lab_check": "We found no usable measurement of what a known amount of an impurity adds to a boundary's resistance. On elemental metals' clean boundaries this method missed its lab check, as in earlier studies, since real polycrystals resisted up to several times as much.", "the_dilute_site": {"about": "In r²SCAN, PBEsol and RPBE, on r²SCAN's structures, scaled to each method's lattice, at a fixed length and at 0 K. A negative energy favours the boundary over the guest's lowest such site in the bulk. In 20 tests, twice the area moved such an energy by about 0.04 eV on average (3 to 6% of the mean size), and by 0.2 eV at most. The lab check above isn't of these energies.", "sort": "in place of Al", "distance_from_the_boundary's_plane_A": 0.0, "segregation_energy_eV": {"r²SCAN": -0.26, "PBEsol": -0.22, "RPBE": -0.28}}, "by_coverage": [{"guests_per_nm2": 1.08, "guests'_spacing_along_their_rows_and_between_those_A": [9.8, 9.5], "doubts": ["Some of these results are doubtful; see the notes after them."], "results": {"r²SCAN": {"specific_resistance_fOhm_m2": 0.647, "conductance_per_fOhm_m2": 0.5985, "perfect_crystal's_ballistic_conductance_per_fOhm_m2": 0.976, "percent_of_channels_reflected": 38.7, "program's_estimate_of_the_k_sum's_error_in_the_conductance_percent": 0.7}, "PBEsol": {"specific_resistance_fOhm_m2": 0.608, "conductance_per_fOhm_m2": 0.626, "perfect_crystal's_ballistic_conductance_per_fOhm_m2": 1.01, "percent_of_channels_reflected": 38.1, "program's_estimate_of_the_k_sum's_error_in_the_conductance_percent": 0.6}, "LAK": {"specific_resistance_fOhm_m2": 0.66, "conductance_per_fOhm_m2": 0.5863, "perfect_crystal's_ballistic_conductance_per_fOhm_m2": 0.957, "percent_of_channels_reflected": 38.7, "program's_estimate_of_the_k_sum's_error_in_the_conductance_percent": 0.7}}, "clean_boundary's_specific_resistance_fOhm_m2": {"r²SCAN": 0.669, "PBEsol": 0.637, "LAK": 0.677}, "added_resistance_fOhm_m2": {"r²SCAN": -0.022, "PBEsol": -0.029, "LAK": -0.017}, "added_as_percent_of_the_clean": {"r²SCAN": -3, "PBEsol": -5, "LAK": -2}, "agreement": "The change is within our margin of 3% in some of the methods.", "in_r²SCAN": {"guest's_neighbours_within_1.25_times_its_shortest_bonds_A": {"Cu": [2.61, 2.64, 2.88, 2.88], "Al": [2.82, 2.82, 2.84, 3.0, 3.1, 3.11, 3.16]}, "widening_over_the_clean_boundary_A": 0.02, "grains'_slide_from_the_start_A": 0.0, "largest_change_in_a_distance_under_3.5_A_from_the_start_A": 0.03, "guest's_Bader_charge_e": "left out, as the program doubted its basins"}, "notes_on_the_results": {"doubts": ["In r²SCAN and PBEsol and LAK this cell or the clean one lacks the second, refined self-consistent run, so their difference is less sure."]}}, {"guests_per_nm2": 4.34, "guests'_spacing_along_their_rows_and_between_those_A": [4.9, 4.7], "doubts": ["Some of these results are doubtful; see the notes after them."], "results": {"r²SCAN": {"specific_resistance_fOhm_m2": 0.678, "conductance_per_fOhm_m2": 0.5878, "perfect_crystal's_ballistic_conductance_per_fOhm_m2": 0.977, "percent_of_channels_reflected": 39.8, "program's_estimate_of_the_k_sum's_error_in_the_conductance_percent": 0.6}, "PBEsol": {"specific_resistance_fOhm_m2": 0.633, "conductance_per_fOhm_m2": 0.6166, "perfect_crystal's_ballistic_conductance_per_fOhm_m2": 1.01, "percent_of_channels_reflected": 39.0, "program's_estimate_of_the_k_sum's_error_in_the_conductance_percent": 0.7}, "LAK": {"specific_resistance_fOhm_m2": 0.708, "conductance_per_fOhm_m2": 0.5705, "perfect_crystal's_ballistic_conductance_per_fOhm_m2": 0.957, "percent_of_channels_reflected": 40.4, "program's_estimate_of_the_k_sum's_error_in_the_conductance_percent": 0.7}}, "clean_boundary's_specific_resistance_fOhm_m2": {"r²SCAN": 0.669, "PBEsol": 0.637, "LAK": 0.677}, "added_resistance_fOhm_m2": {"r²SCAN": 0.009, "PBEsol": -0.005, "LAK": 0.031}, "added_as_percent_of_the_clean": {"r²SCAN": 1, "PBEsol": -1, "LAK": 5}, "agreement": "The change is within our margin of 3% in some of the methods.", "in_r²SCAN": {"guest's_neighbours_within_1.25_times_its_shortest_bonds_A": {"Cu": [2.57, 2.58, 2.97, 2.97], "Al": [2.82, 2.82, 2.86, 3.07, 3.09, 3.09]}, "widening_over_the_clean_boundary_A": 0.1, "grains'_slide_from_the_start_A": 0.01, "largest_change_in_a_distance_under_3.5_A_from_the_start_A": 0.07, "guest's_Bader_charge_e": -0.49}, "notes_on_the_results": {"doubts": ["In r²SCAN and PBEsol and LAK this cell or the clean one lacks the second, refined self-consistent run, so their difference is less sure."]}}], "the_boundary": {"about": "In r²SCAN, for the clean boundary in the periodic bicrystal. A bond joins unlike atoms within 3.2 Å. An atom is disturbed if its neighbours lie, as a root mean square, over a tenth of the shortest bond from their places in either grain. So small an energy is sensitive to the k-points. ", "lattice_constants_A": [6.001, 6.001, 4.8], "energy_J_m2": 0.232, "excess_volume_A3_per_A2": 0.16, "repeat's_area_A2": 23.1, "the_boundary's_plane_is": "a mirror", "disturbed_atoms_per_nm2": 13.0, "net_bonds_missing_per_nm2": 0.0, "shortest_distances_A": {"bicrystal": {"Al–Al": 2.66, "Al–Cu": 2.4, "Cu–Cu": 2.41}, "bulk": {"Al–Al": 2.7, "Al–Cu": 2.56, "Cu–Cu": 2.4}}}, "structure_at_4.34_guests_per_nm2": {"guest's_place_among_the_atoms_between_counted_from_0": 15, "repeat_in_the_plane_A": [[3.0007, 3.8423, 0.0], [-3.0007, 3.8423, 0.0]], "lower_crystal": {"fills_the_heights_below_A": 2.9, "vectors_A": [[3.0007, 3.8423, 0.0], [-3.0007, 3.8423, 0.0], [0.0, 2.9978, 3.7484]], "atoms_A": [["Cu", -6.012, 4.597, 7.586], ["Cu", -6.012, 6.096, 9.46], ["Al", -2.056, 3.101, 7.245], ["Al", -6.968, 3.749, 9.8], ["Al", -5.056, 2.25, 7.926], ["Al", -3.967, 4.6, 9.12]]}, "atoms_between_A": [["Al", 0.951, 3.943, 3.489], ["Cu", -0.008, 1.601, 3.826], ["Al", -2.049, 3.101, 4.186], ["Al", -0.958, 5.441, 5.367], ["Cu", 0.005, 3.094, 5.703], ["Al", 2.055, 4.586, 6.039], ["Al", -2.035, 3.092, 7.229], ["Cu", 0.017, 4.592, 7.576], ["Al", 0.971, 2.237, 7.908], ["Al", 2.061, 4.574, 9.112], ["Cu", 0.026, 6.067, 9.466], ["Al", -0.934, 3.731, 9.771], ["Al", 0.94, 2.229, 10.96], ["Cu", 0.052, 7.6, 11.299], ["Al", 1.044, 5.255, 11.738], ["Ag", -0.778, 3.788, 13.32], ["Al", 2.132, 2.802, 13.32], ["Cu", 0.07, 1.36, 13.32], ["Al", 1.044, 5.254, 14.902], ["Cu", 0.052, 7.6, 15.341], ["Al", 0.941, 2.228, 15.681], ["Al", -0.933, 3.73, 16.869], ["Cu", 0.027, 6.066, 17.175], ["Al", 2.062, 4.573, 17.529], ["Al", 0.973, 2.236, 18.732], ["Cu", 0.019, 4.59, 19.064], ["Al", -2.033, 3.09, 19.412], ["Al", 2.057, 4.584, 20.601], ["Cu", 0.007, 3.092, 20.937], ["Al", -0.956, 5.438, 21.273], ["Al", -2.047, 3.098, 22.455], ["Cu", -0.006, 1.598, 22.814], ["Al", 0.954, 3.939, 23.151]], "upper_crystal": {"fills_the_heights_above_A": 23.74, "vectors_A": [[-3.0007, -3.8423, 0.0], [3.0007, -3.8423, 0.0], [0.0, -2.9978, 3.7484]], "atoms_A": [["Cu", -3.009, 2.25, 17.18], ["Cu", -3.009, 0.751, 19.055], ["Al", -6.965, 3.745, 16.84], ["Al", -2.053, 3.097, 19.395], ["Al", -3.964, 4.596, 17.521], ["Al", -5.054, 2.247, 18.714]]}}, "run_times": ["r²SCAN relaxation between two leads, in our DFT code (57 atoms): 10 s on one H200.", "r²SCAN relaxation of a bicrystal and its third vector, in our DFT code (168 atoms): 64 s on 32 vCPUs (AMD EPYC).", "r²SCAN relaxation of a bicrystal and its third vector, in our DFT code (168 atoms): 11 s on one H200.", "r²SCAN relaxation between two leads, in our DFT code, 2 runs (57 to 228 atoms): 38 to 180 s each on 32 vCPUs (AMD EPYC).", "r²SCAN transmission in our DFT code, 2 runs (81 to 324 atoms): 82 to 435 s each on one H100.", "PBEsol transmission in our DFT code, 2 runs (81 to 324 atoms): 67 to 373 s each on one H100.", "LAK transmission in our DFT code, 2 runs (81 to 324 atoms): 158 to 574 s each on one H100.", "r²SCAN transmission in our DFT code (81 atoms): 820 s on 32 vCPUs (Intel Xeon).", "PBEsol transmission in our DFT code (81 atoms): 2,052 s on 32 vCPUs (Intel Xeon).", "LAK transmission in our DFT code (81 atoms): 1,171 s on 32 vCPUs (AMD EPYC).", "r²SCAN relaxation of a bicrystal and its third vector, in our DFT code, 2 runs (42 atoms): 17 to 59 s each on 16 vCPUs (AMD EPYC, Intel Xeon)."]}